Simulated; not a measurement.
{"formula": "Ba5Sr2Ca", "space_group": "Pmc2_1", "property": "electric field gradients and quadrupole couplings", "method": {"name": "r²SCAN", "program": "dft", "known_error": "In our tests on 74 crystals, none a known magnet or with a U, 83 quadrupole couplings lay typically 10% from the measured ones, but small ones can be far off, and in four salts with nearly degenerate d orbitals Fe's Mössbauer splittings were mostly 1.6 to 3 times too large."}, "notes": ["The gradients are for atoms at rest. Vzz is the tensor's principal value of largest size. A coupling is the size of eQVzz/h, for the isotope's tabulated quadrupole moment Q (Stone, IAEA, INDC(NDS)-0833, 2021). A site's number counts its element's sites in the structure's order.", "The gradients are those of the magnetic state, whose order, uneven filling of the orbitals or slight distortion can give a site a gradient or an asymmetry that the structure's symmetry forbids. Where it makes a site's atoms differ, the largest is given. An NQR line leaves out the hyperfine field of that order, which would split it."], "caution": "Some of these results are doubtful; see the notes after them.", "structure": {"cell": {"a": 6.765, "b": 16.876, "c": 8.594}, "sites": [["Ba", "2a", 0, 0.0038, 0], ["Ba", "2a", 0, 0.2488, 0.3886], ["Ba", "2a", 0, 0.492, 0.8131], ["Ba", "2b", 0.5, 0.1308, 0.7248], ["Ba", "2b", 0.5, 0.3695, 0.0794], ["Sr", "2b", 0.5, 0.1254, 0.2221], ["Sr", "2b", 0.5, 0.3711, 0.582], ["Ca", "2a", 0, 0.2478, 0.8929]], "relaxed_in": "r²SCAN", "starting_structure": "a calculated one from the Alexandria database"}, "values": {"sites": {"Ba1": {"Vzz_1e21_V_per_m2": 2.72, "asymmetry": 0.5, "isotope": "137Ba", "quadrupole_coupling_size_MHz": 15.5, "highest_NQR_line_MHz": 8.09}, "Ba2": {"Vzz_1e21_V_per_m2": 1.85, "asymmetry": 0.13, "isotope": "137Ba", "quadrupole_coupling_size_MHz": 10.6, "highest_NQR_line_MHz": 5.29}, "Ba3": {"Vzz_1e21_V_per_m2": 3.41, "asymmetry": 0.28, "isotope": "137Ba", "quadrupole_coupling_size_MHz": 19.4, "highest_NQR_line_MHz": 9.85}, "Ba4": {"Vzz_1e21_V_per_m2": -2.12, "asymmetry": 0.12, "isotope": "137Ba", "quadrupole_coupling_size_MHz": 12.1, "highest_NQR_line_MHz": 6.07}, "Ba5": {"Vzz_1e21_V_per_m2": -1.79, "asymmetry": 0.44, "isotope": "137Ba", "quadrupole_coupling_size_MHz": 10.2, "highest_NQR_line_MHz": 5.27}, "Sr1": {"Vzz_1e21_V_per_m2": 1.03, "asymmetry": 0.9, "isotope": "87Sr", "quadrupole_coupling_size_MHz": 7.63, "highest_NQR_line_MHz": 1.18}, "Sr2": {"Vzz_1e21_V_per_m2": 0.98, "asymmetry": 0.62, "isotope": "87Sr", "quadrupole_coupling_size_MHz": 7.25, "highest_NQR_line_MHz": 1.17}, "Ca": {"Vzz_1e21_V_per_m2": -0.74, "asymmetry": 0.64, "isotope": "43Ca", "quadrupole_coupling_size_MHz": 0.726, "highest_NQR_line_MHz": 0.149}}}, "ground_state": {"method": "r²SCAN", "program": "dft", "energy_above_hull_meV_per_atom": 25, "magnetic_order": "antiferromagnetic", "kind_of_order_is_decided_in_this_method": false}, "notes_on_the_results": {"notes": ["At Sr1, Sr2 and Ca, a coarser mesh of k-points may change the gradient by up to a quarter, or by 0.04 × 10²¹ V/m² where it is small.", "Where the asymmetry is near 1, Vzz's sign and axis say little.", "The remaining notes are on the crystal's structure and ground state.", "The crystal's relaxation began in space group Pbam with 16 atoms in the primitive cell, and didn't keep that symmetry.", "The magnetic order is undecided, since the lowest states are too close to rank with confidence. Only some starts reach its moments, and DFT often gives such a metal moments that the real one lacks, so this one's may not be real."]}, "run_times": {"this_property": ["r²SCAN single point with electric field gradients, 2 runs (32 atoms, spin-polarised): 26 min (32 k-points) and 44 min (48 k-points) on 16 vCPUs (AMD EPYC)."]}}